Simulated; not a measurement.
{"material": "perovskite KNbO₃, as a (111) film at 0% biaxial strain", "wanted": "its permittivity, soft modes and gap, as a capacitor's dielectric", "series": ["perovskite KNbO₃, as a (hkl) film at 0% biaxial strain: the film's plane changes", "perovskite KMO₃, as a (111) film at 0% biaxial strain: M changes", "perovskite KNbO₃, as a (111) film under biaxial strain: the strain changes"], "method": "Plane-wave PAW DFT in VASP 6.6.1 (a patched build, r10), at 0 K and without spin, in a neutral periodic cell, K₄Nb₄O₁₂. It has a cutoff of 600 eV, mostly the GW potentials, a correction for Pulay stress, and 16 k-points, moved a quarter of a step off Γ. The learned potential PET-MAD searched for distortions from 33 shaken starts, and PBEsol relaxed its lowest 3 minima and went on from the lowest. Each functional relaxed the atoms and the lattice itself, and went on downhill wherever a vibration at Γ was unstable, alone or with a strain, whose stiffness was taken from the learned potential. So only distortions with this cell's period were tried. PBEsol then relaxed the cell again from the forms into which a field of 1 MV/cm, in any functional, had switched it while storing under a quarter of its work. The forms that the field gave in the LDA were also relaxed in their own functional. None ended in another form of this phase that was clearly lower. The film is a bulk cell with no surfaces, which can stretch and shear out of its plane. Its strain is counted from the stress-free cell's lattice in the same functional, made cubic at its own volume, and is positive in tension. Force constants are by central differences: along all 57 directions in PBEsol, and along the soft and polar ones (11 in r²SCAN+rVV10 and 12 in the LDA) in the others, with PBEsol's between the rest. Optical permittivities and Born charges are by perturbation theory, which VASP doesn't have for meta-GGAs. So each permittivity that is labelled r²SCAN+rVV10 has that functional's structure and forces, but PBEsol's optical part and Born charges on that structure. For fields of 1 MV/cm, the atoms are relaxed at fixed strain under the field's forces on their zero-field Born charges, with the symmetry that the field leaves. Gaps are on a finer mesh through Γ. A hybrid's is for the r²SCAN+rVV10 structure, as PBEsol's gap there plus the hybrid's change from it on a coarse mesh. The dielectric-dependent hybrid is PBE0 with its share of exact exchange set to 1 over PBEsol's mean optical permittivity there. G₀W₀'s gap is likewise PBEsol's plus its change, from PBEsol's orbitals in the primitive cell, with full-frequency screening and the basis extrapolated from cutoffs of 250 and 400 eV.", "definitions": "Permittivities are relative and at fixed strain, for one domain with classical ions at 0 K, and have no part from moving walls, hopping defects or carriers. a, b and c are the conventional axes of the ideal perovskite structure, as this cell deforms them. Where it shears them, values along a, b and c are along the three perpendicular directions that lie nearest to them. A mean is a third of the trace. A numerical range is for every force constant being 0.1 eV/Å² stiffer or softer, and a permittivity is given as over a value where a direction that carries a dipole is too flat to resolve. The permittivity between two fields is the change in electric displacement over the change in field, each applied to the relaxed cell. An axis's soft mode is the lowest transverse vibration that gives at least a tenth of the ions' permittivity along it, or else the one that gives most. Where several give about a tenth, a slight change in the forces can change which that is. Even with no strain, a film's plane can split equal vibrations, and so their share. Vibrations within 5 per cm of each other count as one. A negative frequency is an imaginary one. A polar distortion is one that allows a polarisation which the ions on their ideal sites wouldn't, and may be only a dopant's off-centring. Shifts are from the nearest ideal sites, less the anions' mean shift. Their polarisation has no part from the electrons, and includes that of the atoms that move around a dopant or vacancy, which isn't ferroelectricity. Space groups hold within 0.012 Å, and coordinations are Hoppe's effective ones. A cell's framework is the bonds of the cations on Nb's sites, up to 1.3 times each one's mean length. The cell counts as its phase while it keeps most of the ideal framework's bonds, gains few others, and keeps roughly its shape, so it may be tilted, distorted, or rebuilt around a dopant.", "known_errors": ["Against measurements, where the first method is judged by marks that were set beforehand. In these checks alone, a cell with any polar distortion counts as having a 1/ε of 0, since none of the measured crystals is ferroelectric.", "1/ε of titanates and KTaO₃ at room temperature, in r²SCAN+rVV10, PBEsol and the LDA: 5 values are off by a mean 46%, 61% and 32%, or with signs −43%, −61% and −12% (mark 20%). That misses. Scored again afterwards, with each polar cell's own permittivity: 5 values are off by a mean 36%, 42% and 32%, or with signs −33%, −41% and −12%.", "1/ε of rutile, titanates and BaZrO₃ under 50 K, in r²SCAN+rVV10, PBEsol and the LDA: 6 values are off by a mean 32%, 49% and 31%, or with signs −27%, −49% and −2.7% (mark 20%). That misses.", "1/ε between undoped oxides or their axes, in r²SCAN+rVV10, PBEsol and the LDA: 20 changes are off by 23%, 24% and 26% of their mean size (mark 50%); the sign is right in 20, 20 and 20 of 20 (mark 80%). That passes. Scored again afterwards, with each polar cell's own permittivity: 20 changes are off by 24%, 26% and 26% of their mean size; the sign is right in 20, 19 and 20 of 20.", "Whether a crystal, alloy or strained film is ferroelectric when cold, in r²SCAN+rVV10, PBEsol and the LDA: it's right in 17, 15 and 17 of 19 (mark 80%). That passes.", "Anatase's soft mode under strain, with no measurement on strained rutile, in r²SCAN+rVV10, PBEsol and the LDA: 3 changes are off by 113%, 121% and 62% of their mean size (mark 50%); the sign is right in 3, 3 and 3 of 3 (mark 100%). That misses.", "SrTiO₃'s permittivity between ±1 MV/cm at room temperature, from a fit that is probably extrapolated, and which of two directions in rutile a field lowers more, in r²SCAN+rVV10, PBEsol and the LDA: 1 value is off by 39%, 54% and 17%, or with signs 39%, 54% and 17% (mark 30%); the sign is right in 1, 1 and 1 of 1 (mark 100%). That misses.", "Undoped oxides' soft modes at room temperature, in r²SCAN+rVV10, PBEsol and the LDA: 11 values are off by a mean 17%, 27% and 15%, or with signs −14%, −27% and −9% (mark 15%). That misses.", "Lattice constants from rutile to RuO₂, IrO₂ and SnO₂, in r²SCAN+rVV10, PBEsol and the LDA: 6 changes are off by 10%, 17% and 16% of their mean size (mark 20%); the sign is right in 6, 6 and 6 of 6 (mark 100%). That passes.", "Undoped oxides' lattice constants at room temperature, in r²SCAN+rVV10, PBEsol and the LDA: 12 values are off by a mean 0.2%, 0.3% and 1.2%, or with signs −0.2%, −0.3% and −1.2% (mark 0.5%). That passes.", "Undoped oxides' optical permittivity, which for the first method is PBEsol's on its structure, in r²SCAN+rVV10, PBEsol and the LDA: 7 values are off by a mean 15%, 16% and 15%, or with signs 15%, 16% and 15% (mark 10%). That misses.", "Undoped oxides' gaps, mostly optical ones, in HSE06, the dielectric-dependent hybrid, r²SCAN+rVV10, PBEsol and the LDA: 18 values are off by a mean 8%, 6%, 29%, 42% and 40%, or with signs −2.6%, 3.0%, −29%, −42% and −40% (mark 10%); 11 changes are off by 38%, 20%, 38%, 48% and 43% of their mean size (mark 50%); the sign is right in 10, 11, 10, 9 and 10 of 11 (mark 80%). That passes.", "A ferroelectric cell's permittivity is that of one frozen domain. So a dopant or strain that makes it more polar can lower it here, and yet raise it at room temperature, by bringing the Curie point nearer. No such permittivity has a check against measurements.", "A finer k-mesh moved a soft mode's force constant by up to 0.1 eV/Å² in rutile, anatase and SrTiO₃, which is about 3% of a permittivity of 100, and 30% of one of 1,000. Equivalent axes can differ by as much. Four cases were repeated whole on finer meshes, which moved their gaps by under 1%.", "In the first 63 repeats in Quantum ESPRESSO, with other potentials, PBEsol's 1/ε differed by a median 3%. Soft crystals differed more: KTaO₃'s permittivity was about 330 here and 2,500 there, and BaO's 109 and 75.", "The learned potential slightly favours polar forms. Of the first 135 cells that were searched again from another seed, two ended lower, by 1 and 4 meV per formula unit. "], "doubts": ["Some of these results are doubtful; see the notes after them."], "static_permittivity_normal_to_the_film": {"r²SCAN+rVV10": 48.9, "PBEsol": 52.4, "LDA": 89.9}, "static_permittivity_along_a_b_c": {"r²SCAN+rVV10": [50.4, 39.4, 39.4], "PBEsol": [54.2, 42.5, 42.5], "LDA": [87.8, 75.5, 75.5]}, "mean_static_permittivity": {"r²SCAN+rVV10": 43.1, "PBEsol": 46.4, "LDA": 79.6}, "principal_static_permittivities": {"r²SCAN+rVV10": [27.8, 46.0, 55.4], "PBEsol": [30.6, 49.3, 59.3], "LDA": [51.9, 88.1, 98.7]}, "optical_permittivity_along_a_b_c": {"PBEsol on the r²SCAN+rVV10 structure": [5.58, 5.49, 5.49], "PBEsol": [5.63, 5.54, 5.54], "LDA": [5.87, 5.84, 5.84]}, "normal to the film": {"static_permittivity's_numerical_range": {"r²SCAN+rVV10": [48.1, 49.6], "PBEsol": [51.5, 53.3], "LDA": [87.3, 92.7]}, "permittivity_between_fields_of_±1_MV_per_cm": {"r²SCAN+rVV10": 50.5, "PBEsol": 54.6, "LDA": 197}, "polarisation_gained_in_each_field_uC_per_cm2": {"r²SCAN+rVV10": [4.6, 4.17], "PBEsol": [4.99, 4.5], "LDA": [25.57, 9.1]}, "energy_stored_in_each_field_J_per_cm3": {"r²SCAN+rVV10": [2.38, 2.08], "PBEsol": [2.59, 2.25], "LDA": [2.17, 4.96]}}, "soft_mode_along_a_b_c_per_cm": {"r²SCAN+rVV10": [201, 216, 216], "PBEsol": [192, 192, 192], "LDA": [150, 150, 150]}, "its_share_of_the_ions'_permittivity": {"r²SCAN+rVV10": [0.77, 0.54, 0.54], "PBEsol": [0.85, 0.1, 0.1], "LDA": [0.82, 0.14, 0.14]}, "the_cell's_lowest_and_highest_optical_vibration_per_cm": {"PBEsol": [107, 888]}, "gap_eV": {"r²SCAN+rVV10": 2.57, "PBEsol": 2.12, "LDA": 1.91, "HSE06": 3.53, "dielectric-dependent hybrid": 3.7, "G₀W₀": 3.83}, "dielectric-dependent_hybrid's_share_of_exact_exchange": 0.181, "space_group": {"r²SCAN+rVV10": "Cm, with a polar distortion", "PBEsol": "Cm, with a polar distortion", "LDA": "R3m, with a polar distortion"}, "a_b_c_A": {"r²SCAN+rVV10": [3.998, 4.011, 4.011], "PBEsol": [3.997, 4.008, 4.008], "LDA": [3.961, 3.965, 3.966]}, "angles_deg": {"r²SCAN+rVV10": [89.9, 90.1, 90.1], "PBEsol": [89.9, 90.1, 90.1], "LDA": [90.0, 90.0, 90.0]}, "volume_per_formula_unit_A3": {"r²SCAN+rVV10": 64.31, "PBEsol": 64.21, "LDA": 62.28}, "mean_polar_shift_of_Nb_along_a_b_c_A": {"r²SCAN+rVV10": [-0.096, 0.111, 0.11], "PBEsol": [-0.093, 0.108, 0.107], "LDA": [-0.074, 0.08, 0.082]}, "polarisation_of_the_ions'_shifts_by_formal_charges_uC_per_cm2": {"r²SCAN+rVV10": 25.4, "PBEsol": 24.9, "LDA": 19.7}, "mean_angle_at_the_anions_that_join_octahedra_deg": {"r²SCAN+rVV10": 171.6, "PBEsol": 171.8, "LDA": 173.4}, "as_a_film": {"normal_along_a_b_c": [0.58, 0.58, 0.58], "mean_stress_in_the_plane_GPa": {"r²SCAN+rVV10": -0.1, "PBEsol": -0.1, "LDA": 0.0}, "energy_over_the_stress-free_cell_meV_per_formula_unit": {"r²SCAN+rVV10": 0.1, "PBEsol": 0.0, "LDA": 0.0}}, "what_explains_them_in_r²SCAN+rVV10": {"by_element": {"K": {"mean_bond_A": 2.827, "shortest_bond_A": 2.752, "coordination": 11.8, "largest_shift_A": 0.1, "mean_PBEsol_born_charge_along_a_b_c_e": [1.16, 1.17, 1.17]}, "Nb": {"mean_bond_A": 1.969, "shortest_bond_A": 1.895, "coordination": 5.4, "largest_shift_A": 0.18, "mean_PBEsol_born_charge_along_a_b_c_e": [8.13, 7.92, 7.92]}, "O": {"largest_shift_A": 0.01, "mean_PBEsol_born_charge_along_a_b_c_e": [-3.1, -3.03, -3.03]}}, "framework's_bonds": {"ideal": 24, "lost": 0, "new": 0}, "valence_edge": {"over_the_mean_potential_at_the_oxygen_cores_eV": 122.28, "elements'_shares": {"O": 1.0}}, "conduction_edge": {"over_the_mean_potential_at_the_oxygen_cores_eV": 124.86, "elements'_shares": {"Nb": 0.84, "O": 0.14}}}, "changes": {"from": "perovskite KNbO₃, stress-free", "1000 over the mean static permittivity": {"r²SCAN+rVV10": -0.6, "PBEsol": -0.4, "LDA": -0.1, "methods_agree_on_the_sign": "too close to tell"}, "the gap, in eV": {"r²SCAN+rVV10": -0.04, "PBEsol": -0.03, "LDA": -0.01, "HSE06": -0.04, "dielectric-dependent hybrid": -0.03, "G₀W₀": -0.04, "methods_agree_on_the_sign": "too close to tell"}}, "r²SCAN+rVV10_structure": {"cell_A": [[3.989, 4.015, 0.007], [4.007, -4.007, 0.0], [0.018, -0.008, -8.021]], "fractional_positions": {"K": "0.0005 0.9936 0.4965; 0.0005 0.9936 0.9965; 0.5005 0.4936 0.4965; 0.5005 0.4936 0.9965", "Nb": "0.0012 0.4823 0.7406; 0.0012 0.4823 0.2406; 0.5012 0.9823 0.7406; 0.5012 0.9823 0.2406", "O": "0.9997 0.5073 0.5049; 0.9997 0.5073 0.0049; 0.2485 0.2584 0.7538; 0.4997 0.0073 0.5049; 0.2485 0.2584 0.2538; 0.4997 0.0073 0.0049; 0.2501 0.7584 0.7542; 0.2501 0.7584 0.2542; 0.7501 0.2584 0.7542; 0.7485 0.7584 0.7538; 0.7501 0.2584 0.2542; 0.7485 0.7584 0.2538"}}, "notes_on_the_results": {"doubts": ["The functionals end in different space groups, which adds to their differences.", "In the LDA a field of 1 MV/cm seems to switch the cell to another polarisation or form, so the permittivity between the fields includes that jump, and may not be reversible.", "In r²SCAN+rVV10, PBEsol and the LDA the cell is polar, so its permittivity may be a frozen ferroelectric's, and far from that at room temperature."]}, "run_times": ["a search with the learned potential PET-MAD, 2 runs (20 atoms): 62 to 110 s each on 16 vCPUs (AMD EPYC).", "PBEsol relaxation in VASP, 11 runs (20 atoms): 113 to 597 s each on 16 vCPUs (AMD EPYC, Intel Xeon).", "PBEsol forces on displaced atoms in VASP, 4 runs (20 atoms): 677 to 854 s each on 16 vCPUs (AMD EPYC, Intel Xeon).", "r²SCAN+rVV10 relaxation in VASP, 3 runs (20 atoms): 611 to 1,376 s each on 16 vCPUs (AMD EPYC, Intel Xeon).", "PBEsol permittivity and Born charges by perturbation theory in VASP, 4 runs (20 atoms): 588 to 769 s each on 16 vCPUs (AMD EPYC).", "r²SCAN+rVV10 forces on displaced atoms in VASP, 5 runs (20 atoms): 474 to 919 s each on 16 vCPUs (AMD EPYC, Intel Xeon).", "r²SCAN+rVV10 relaxation under constant forces in VASP, 4 runs (20 atoms): 735 to 1,074 s each on 16 vCPUs (AMD EPYC).", "PBEsol relaxation under constant forces in VASP, 4 runs (20 atoms): 197 to 240 s each on 16 vCPUs (AMD EPYC).", "LDA relaxation in VASP, 5 runs (20 atoms): 307 to 500 s each on 16 vCPUs (AMD EPYC, Intel Xeon).", "LDA forces on displaced atoms in VASP, 3 runs (20 atoms): 133 to 559 s each on 16 vCPUs (AMD EPYC, Intel Xeon).", "LDA permittivity and Born charges by perturbation theory in VASP, 2 runs (20 atoms): 540 to 559 s each on 16 vCPUs (AMD EPYC).", "LDA relaxation under constant forces in VASP, 4 runs (20 atoms): 206 to 556 s each on 16 vCPUs (AMD EPYC).", "r²SCAN+rVV10 levels on a fine mesh in VASP (20 atoms): 503 s on 16 vCPUs (AMD EPYC).", "PBEsol levels on a fine mesh in VASP, 3 runs (20 atoms): 173 to 258 s each on 16 vCPUs (AMD EPYC, Intel Xeon).", "LDA levels on a fine mesh in VASP (20 atoms): 163 s on 16 vCPUs (AMD EPYC).", "HSE06 single point in VASP, 2 runs (20 atoms): 338 to 433 s each on 32 vCPUs (AMD EPYC).", "dielectric-dependent hybrid single point in VASP (20 atoms): 318 s on 32 vCPUs (Intel Xeon).", "PBEsol levels corrected by G₀W₀ in VASP (5 atoms): 1,106 s on 32 vCPUs (AMD EPYC)."]}